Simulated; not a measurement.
{"formula": "InAl2Sb3", "space_group": "Cc", "property": "point defect", "of": {"defect": "Si on Al's site", "site": ["Al", "4a", 0.0006, 0.4171, 1.0001]}, "method": {"name": "DD-RSH-CAM supercell at one k-point, with the atoms held where r²SCAN+rVV10 left them after a search in PBEsol, and corrected for its size", "program": "VASP 6.6.1, with our DFT code for the band gap and the permittivities, and pydefect 0.10.1 for the correction", "known_error": "Seventeen donors' levels were 0.19 eV from measured ones on average, but the six deeper than 0.1 eV were 0.4 off and the worst 1.7."}, "notes": ["Charges from +1 to −3 were calculated, in a supercell of 48 atoms whose images lie 11.7 Å apart. There, at one mean-value k-point, away from Γ, VASP relaxed 21 defect structures with PBEsol, and then, with r²SCAN+rVV10, the best at each charge that the defect held. A relaxation stops, often at its first step in the second functional, once it is predicted to gain under 4 meV more in the first or 8 meV in the second, and that gain is counted. One that runs out of steps may have up to 50 meV left. The size correction (after Kumagai and Oba) uses a static permittivity of 12.8 to 12.9 by axis. Of two sites it is on the one that is lowest at a charge of +1, by 0.03 eV in PBEsol. Its other charges were started only there, and on another site its levels may differ.", "VASP then ran DD-RSH-CAM on four of the defect's structures and on the perfect cell, with the atoms held. Those are the states that were stable in r²SCAN or might become so, and the hybrid hasn't tested any other charge. The valence-band top is the perfect cell's highest level, moved by r²SCAN's step from its k-point to the true top, and the gap of 1.7 eV is DD-RSH-CAM's by our DFT code. These values leave out spin–orbit coupling, which narrows the ground state's gap by 0.21 eV. DD-RSH-CAM's share of exact exchange falls from 100% at short range to 9% at long range, which is the inverse of the crystal's electronic permittivity, and is half way between at 0.4 Å.", "Only the nearest neighbours are listed, so longer bonds may be left out.", "The remaining notes are on the crystal's structure and ground state.", "The gap in r²SCAN+rVV10 is typically 20 to 30% too narrow, by our tests.", "With spin–orbit coupling a gap in r²SCAN+rVV10 is usually too narrow, so it needn't be nearer the real one than the gap without."], "caution": "Some of these results are doubtful; see the notes after them.", "structure": {"cell": {"a": 7.675, "b": 13.308, "c": 7.675, "beta": 109.31}, "sites": [["In", "4a", 0, 0.0856, 0], ["Al", "4a", 0.0003, 0.253, 0.5006], ["Al", "4a", 0.0006, 0.4171, 1.0001], ["Sb", "4a", 0.1111, 0.4177, 0.3686], ["Sb", "4a", 0.1311, 0.2583, 0.8701], ["Sb", "4a", 0.1344, 0.0909, 0.3869]], "relaxed_in": "r²SCAN+rVV10", "starting_structure": "a calculated one from the Alexandria database"}, "values": {"host_band_gap_eV": 1.66, "stable_charges": [1, 0, -1], "transition_levels": [{"charges": "+1/0", "above_valence_band_eV": null, "below_conduction_band_eV": null}, {"charges": "0/-1", "above_valence_band_eV": null, "below_conduction_band_eV": null}]}, "ground_state": {"method": "r²SCAN+rVV10", "program": "our DFT code", "energy_above_hull_meV_per_atom": 1, "magnetic_order": "none"}, "notes_on_the_results": {"notes": ["A carrier is widely spread in the hybrid. In so small a cell its exchange with itself and the size correction then make its level too deep, so that isn't settled.", "As the Fermi level rises through the gap, the defect's charge goes from +1 to 0, then −1. (+1/0) isn't settled, and came out 1.58 eV above the valence-band top and 0.08 eV below the conduction-band bottom. (0/−1) isn't settled, and came out 1.66 eV above the valence-band top and 0.01 eV below the conduction-band bottom.", "Counting from the valence-band top, the study from r²SCAN+rVV10's energies, in HSE06's gap of 1.6 eV, has (+1/−1) at 1.35 eV. That puts (+1/−1) 0.27 eV below HSE06's conduction-band bottom.", "At a charge of +1, it has 4 Sb at 2.61 to 2.63 Å, where Al had 4 Sb at 2.67 Å. At a charge of 0, with one unpaired electron and 52% of the atoms' spin on one Si and two Sb, it has 4 Sb at 2.66 Å, where Al had 4 Sb at 2.67 Å. At a charge of −1, it has 3 Sb at 2.65 Å and 1 Al at 2.86 Å, where Al had 4 Sb at 2.67 Å (of which 1 Sb is now 4.04 Å away), and lies 1.7 Å off the site.", "At a charge of 0 a carrier has a wide orbital, which in so small a cell gains up to 0.15 eV too much by exchange with itself, so it may be bound that much less."]}, "run_times": {"this_property": ["Our DFT code, r²SCAN DFPT permittivity and Born charges with their ground state (12 atoms, 4×4×4 k-mesh, 6×6×6 k-mesh for the density and further k-points of its own for the field's response): 3.2 min on 16 vCPUs (AMD EPYC).", "Our DFT code, RPA@r²SCAN dielectric matrix at one q-point with its ground state (12 atoms, 1 k-point, 1,543 empty bands, 150 eV screening cutoff): 36 s on 16 vCPUs (AMD EPYC).", "Our DFT code, DD-RSH-CAM single point (12 atoms, 36 k-points): 2.7 min on 16 vCPUs (AMD EPYC).", "Our DFT code, DD-RSH-CAM's screened stand-in single point with band energies (12 atoms, 36 k-points, bands at 2 k-points): 3.0 min on 16 vCPUs (AMD EPYC).", "Our DFT code, r²SCAN single point, 2 runs (12 atoms): 11 s (3×3×3 k-mesh) and 29 s (5×5×5 k-mesh) on 4 vCPUs (AMD EPYC).", "Our DFT code, r²SCAN single point with band energies (12 atoms, 3×3×3 k-mesh, bands at 72 k-points): 20 s on 16 vCPUs (AMD EPYC).", "Our DFT code, r²SCAN single point with band energies, 3 runs (12 atoms): from 13 s (3×3×3 k-mesh, bands at 8 k-points) to 20 s (4×4×4 k-mesh, bands at 4 k-points) on 4 vCPUs (AMD EPYC), summing to 53 s.", "Our DFT code, HSE06 single point with band energies (12 atoms, 36 k-points, bands at 2 k-points): 2.5 min on 16 vCPUs (AMD EPYC).", "Our DFT code, r²SCAN DFPT Γ-point phonons, permittivity and Born charges with their ground state (12 atoms, 4×4×4 k-mesh, 6×6×6 k-mesh for the density and further k-points of its own for the field's response): 7.3 min on 16 vCPUs (AMD EPYC).", "pydefect, finite-size charge corrections, 25 runs: 2 to 3 s each on 4 vCPUs (AMD EPYC), summing to 59 s.", "Its runs, timed or not, include those on the perfect crystal, and the semilocal search for the defect's structures."]}}